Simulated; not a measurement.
{"formula": "Zr8Co2Rh", "space_group": "C2/m", "property": "magnetic ground state among collinear orders", "method": {"name": "r²SCAN", "program": "dft", "known_error": "On metals of V to Ni other than oxides and halides in our tests, it told rightly whether a magnet has a net moment or is an antiferromagnet in 82 of 96, made strong magnets' net moments 14% too large on average, and gave moments to 13 of 22 that have no magnetic order. Its competing phases and elements may have used any of our builds. Put on one zero, their energies agreed within 0.13 meV per atom in nine of ten, but about one magnetic run in fifty ended in another state."}, "notes": ["r²SCAN puts the magnetic metals Cr, Fe and Co too low in energy beside many of their compounds, so one that has been made can seem unstable, most of all where that element is among its competing phases."], "structure": {"cell": {"a": 16.637, "b": 4.648, "c": 5.999, "beta": 110.15}, "sites": [["Zr", "4i", 0.0927, 0, 0.4782], ["Zr", "4i", 0.1777, 0, 0.0135], ["Zr", "4i", 0.2997, 0, 0.6535], ["Zr", "4i", 0.4686, 0, 0.2234], ["Co", "4i", 0.3312, 0, 0.2624], ["Rh", "2a", 0, 0, 0]], "relaxed_in": "r²SCAN", "starting_structure": "a calculated one from the Alexandria database"}, "values": {"magnetic_order": "none", "kind_of_order_is_decided_in_this_method": true, "net_moment_μB_per_formula_unit": 0.0}, "ground_state": {"method": "r²SCAN", "program": "dft", "energy_above_hull_meV_per_atom": 66}, "notes_on_the_results": {"notes": ["No lower state came from starting with parallel or opposed spins."]}}